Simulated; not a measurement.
{"formula": "ZrGeTe3Se", "space_group": "Cmc2_1", "property": "band gap", "method": {"name": "HSE06, without phonons or spin–orbit coupling, but for the values that name the coupling", "program": "dft", "known_error": "In our tests on 27 semiconductors to which it gave under 1 eV, HSE06 missed the measured gap by 0.2 eV on average."}, "notes": ["The change that spin–orbit coupling makes to the gap is from HSE06 made self-consistent with it.", "In our tests on 16 gaps under 4 eV, HSE06 with the coupling was 0.2 eV narrower than measured on average, and it can be 1 eV narrower in an ionic crystal.", "Coordinates of k are in the reciprocal axes of the conventional cell."], "structure": {"cell": {"a": 3.932, "b": 15.661, "c": 10.97}, "sites": [["Zr", "4a", 0, 0.1539, 0], ["Ge", "4a", 0, 0.2729, 0.2005], ["Te", "4a", 0, 0.2144, 0.4307], ["Te", "4a", 0, 0.4028, 0.6883], ["Te", "4a", 0, 0.4863, 0.4692], ["Se", "4a", 0, 0.129, 0.7401]], "relaxed_in": "r²SCAN+rVV10", "starting_structure": "a calculated one from the Open Quantum Materials Database"}, "values": {"band_gap_eV": 0.62, "gap_type": "indirect", "valence_top_at": "zone-boundary point k = (0, 1, 0)", "conduction_bottom_at": "zone-boundary point k = (0, 0, 0.5)", "least_direct_gap_eV": 0.71, "least_direct_gap_at": "zone-boundary point k = (0, 1, 0)", "band_gap_with_spin_orbit_eV": 0.52, "least_direct_gap_with_spin_orbit_eV": 0.62}, "ground_state": {"method": "r²SCAN+rVV10", "program": "dft", "energy_above_hull_meV_per_atom": 39, "band_gap_eV": 0.35, "band_gap_with_spin_orbit_eV": 0.27, "magnetic_order": "none"}, "notes_on_the_results": {"notes": ["The coupling changes the ground state's gap by at most a third, and on average narrows its direct gaps by under a third of the least one, so the bands are taken not to be inverted by it."]}, "run_times": {"this_property": ["HSE06 single point with band energies, 2 runs (12 atoms): 19 s (12 k-points, bands at 2 k-points) and 51 s (81 k-points, bands at 3 k-points) on 16 vCPUs (AMD EPYC).", "HSE06 single point (12 atoms, 48 k-points): 21 s on 16 vCPUs (AMD EPYC).", "HSE06+SOC single point with band energies, 3 runs (12 atoms, 48 k-points): from 4.3 min (bands at 1 k-point) to 7.3 min (bands at 10 k-points) on 32 vCPUs (AMD EPYC), summing to 17 min.", "Together these used 9.6 vCPU-hours."]}}